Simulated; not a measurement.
{"formula": "TaRh", "space_group": "P4/mmm", "property": "plasma frequency and Fermi velocity", "method": {"name": "r²SCAN", "program": "The DFT code and BoltzTraP2 26.3.1", "known_error": "In our tests on 28 metals, its plasma frequencies missed the measured ones by 13% in the median and were mostly too high, most of all in the magnets Fe and FeSn, at 1.7 and 2.6 times the measured."}, "notes": ["BoltzTraP2 interpolated the bands from 531 irreducible k-points. The sums over the Fermi surface are at 300 K, without spin–orbit coupling. The plasma frequency is Drude's, unscreened. All electrons are taken to have one mean free path λ, which isn't calculated. Correlations that make electrons heavier are left out."], "caution": "The crystal's structure or ground state is in some doubt; see the notes after the results.", "structure": {"cell": {"a": 2.857, "c": 3.825}, "sites": [["Ta", "1a", 0, 0, 0], ["Rh", "1d", 0.5, 0.5, 0.5]], "relaxed_in": "r²SCAN", "starting_structure": "a calculated one, made by putting other elements into a structure from the Materials Project or the Crystallography Open Database and relaxing it with the learned potential PET-OMat"}, "values": {"plasma_frequency_eV": 7.48, "rms_fermi_velocity_1e5_m_per_s": 6.9, "resistivity_times_mean_free_path_1e-16_ohm_m2": 6.29, "lowest_plasma_frequency_eV": 7.41, "highest_plasma_frequency_eV": 7.6, "resistivity_times_mean_free_path_along_best_axis_1e-16_ohm_m2": 6.21, "resistivity_times_mean_free_path_along_worst_axis_1e-16_ohm_m2": 6.33}, "ground_state": {"method": "r²SCAN", "program": "dft", "energy_above_hull_meV_per_atom": 23, "magnetic_order": "none"}, "notes_on_the_results": {"notes": ["The plasma frequency is 7.41 eV in the ab plane and 7.60 along c, with a root mean square of 7.48.", "The resistivity times λ is 6.33 × 10⁻¹⁶ Ω m² in the ab plane and 6.21 along c, with a harmonic mean of 6.29.", "The remaining notes are on the crystal's structure and ground state.", "Learned potentials relaxed some other structures of this formula and put them higher, and DFT didn't calculate them, so one may still be lower."]}, "run_times": {"this_property": ["r²SCAN single point with band energies, 3 runs (2 atoms, 1,372 k-points): from 7 s (bands at 220 k-points) to 9 s (bands at 531 k-points) on 4 vCPUs (AMD EPYC), summing to 24 s.", "BoltzTraP2, band interpolation and Boltzmann transport, 2 runs (2 atoms, 4 bands): 10 s (220 irreducible k-points) and 11 s (531 irreducible k-points) on 4 vCPUs (AMD EPYC).", "Together these used 3.0 vCPU-minutes."]}}